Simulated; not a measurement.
{"formula": "Sr2CuTaS5", "space_group": "Cmc2_1", "property": "plasma frequency and Fermi velocity", "method": {"name": "r²SCAN", "program": "The DFT code and BoltzTraP2 26.3.1", "known_error": "In our tests on 28 metals, its plasma frequencies missed the measured ones by 13% in the median and were mostly too high, most of all in the magnets Fe and FeSn, at 1.7 and 2.6 times the measured."}, "notes": ["BoltzTraP2 interpolated the bands from 13409 irreducible k-points. The sums over the Fermi surface are at 300 K, without spin–orbit coupling. The plasma frequency is Drude's, unscreened. All electrons are taken to have one mean free path λ, which isn't calculated. Correlations that make electrons heavier are left out.", "The remaining notes are on the crystal's structure and ground state.", "r²SCAN puts Cu's and Ag's filled d levels too high, so such a compound's gap is typically 0.6 to 1.1 eV too narrow, and can close."], "caution": "Some of these results are doubtful; see the notes after them.", "structure": {"cell": {"a": 3.775, "b": 17.23, "c": 12.03}, "sites": [["Sr", "4a", 0, 0.1108, 0], ["Sr", "4a", 0, 0.1203, 0.3654], ["Cu", "4a", 0, 0.4236, 0.2463], ["Ta", "4a", 0, 0.1972, 0.6686], ["S", "4a", 0, 0.0621, 0.6393], ["S", "4a", 0, 0.2885, 0.0295], ["S", "4a", 0, 0.2984, 0.3109], ["S", "4a", 0, 0.3429, 0.6774], ["S", "4a", 0, 0.4969, 0.4021]], "relaxed_in": "r²SCAN", "starting_structure": "a calculated one from the Alexandria database"}, "values": {"plasma_frequency_eV": 0.58, "rms_fermi_velocity_1e5_m_per_s": 1.84, "resistivity_times_mean_free_path_1e-16_ohm_m2": 289, "lowest_plasma_frequency_eV": 0.33, "highest_plasma_frequency_eV": 0.87, "resistivity_times_mean_free_path_along_best_axis_1e-16_ohm_m2": 148, "resistivity_times_mean_free_path_along_worst_axis_1e-16_ohm_m2": 619}, "ground_state": {"method": "r²SCAN", "program": "dft", "energy_above_hull_meV_per_atom": 69, "magnetic_order": "none"}, "notes_on_the_results": {"notes": ["The plasma frequency is 0.87 eV along a, 0.40 along c and 0.33 along b, with a root mean square of 0.58. On their own k-mesh, these sums have 0.084 states per eV and atom at the Fermi level.", "The resistivity times λ is 148 × 10⁻¹⁶ Ω m² along a, 490 along c and 619 along b, with a harmonic mean of 289.", "In this method it has few carriers, whose number rests on a slight overlap of the bands, so these figures are only rough."]}, "run_times": {"this_property": ["r²SCAN single point with band energies, 30 runs (18 atoms, 144 k-points): from 21 s (bands at 48 k-points) to 2.0 min (bands at 1,031 k-points) on 16 vCPUs (AMD EPYC), summing to 39 min.", "BoltzTraP2, band interpolation and Boltzmann transport, 5 runs (18 atoms, 6 bands): from 2 s (48 irreducible k-points) to 15 s (1,787 irreducible k-points) on 4 vCPUs (Intel Xeon), summing to 27 s.", "BoltzTraP2, band interpolation and Boltzmann transport, 2 runs (18 atoms, 6 bands): 94 s (4,864 irreducible k-points) and 11 min (13,409 irreducible k-points) on 32 vCPUs.", "Together these used 17 vCPU-hours."]}}